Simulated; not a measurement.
{"material": "amorphous Ag₁₅Se₆₀Te₂₅", "nominal_atomic_percent": {"Ag": 15.0, "Se": 60.0, "Te": 25.0}, "how_its_cells_were_made": "The learned potential PET-MAD-S 1.6 cooled 6 melts of about 100 atoms (starting temperature 700 to 900 K) at 5.8 to 6.9 K/ps, under 1 GPa and with its pressure corrected to DFT's, to 45% of their starting temperature, and then to 300 K in a few ps. VASP, in r²SCAN+rVV10 without spin, then relaxed each glass's atoms and volume at 0 K. The melts were cooled under a load, which was chosen to bring six trial glasses near their measured densities. So fast a quench leaves more disorder than a real glass has, and the composition may really crystallise or unmix.", "cells": 6, "density": {"method": "The volume that VASP's r²SCAN+rVV10 gave after the learned potential's quench.", "known_error": "It was about 4% under the measured density in 32 chalcogenide glasses and films.", "g_per_cm3": 5.58}, "thermal_conductivity": {"method": "Calculated by the harmonic theory of Allen and Feldman, in r²SCAN+rVV10 without spin, by our plane-wave PAW DFT code. That relaxed each cell's atoms again at its volume, to 0.003 eV/Å, and found its force constants by perturbation theory, at 420 eV and Γ. They were interpolated to 4×4×4 wavevectors. The long-ranged forces of the Born charges are left out in every cell, where the filled and empty levels at that k-point, which may be a defect's, lie within 0.5 eV, and the levels there are smeared by 0.05 eV. A mode's diffusivity sums its couplings to the others by the heat flux, and we gave that sum's delta function a Gaussian's standard deviation of 0.29 to 0.33 meV, which is four spacings of the lower half of the modes. The modes have Bose–Einstein statistics, and the structure is frozen at every temperature. Anharmonicity, the long free paths of sound waves, any electrons' heat and a film's interfaces are left out.", "known_error": "It usually reads low, and it failed its check on changes. For about 35 chalcogenide glasses and films at room temperature, it gave a median of about 0.75 of the measured value, and 0.6 to 1.15 for eight in ten. Most bulk selenides read about 0.7, as did Ge₂Sb₂Te₅, the best-measured film, while one laboratory's films and two Te-rich glasses mostly read high. It followed the changes among bulk Ge–Ga–Se glasses, but among like tellurides it did worse than assuming none. Other temperatures are unchecked, and many such glasses soften or crystallise below 600 K.", "numerical_tests": "In tests on about ten chalcogenide cells, another k-point moved the value at 300 K by up to 4%, and the recommended 500 eV by about 1% at most. Leaving out the Born charges' forces lowered it by 2 to 6%. VASP's force constants, with our own sum, gave 7% more in one cell. Twice the atoms moved GeSe₂'s by −1 ± 3%.", "cautions": ["Some of these results are doubtful; see the notes after them."], "at_300_k_w_per_m_k": 0.162, "its_standard_error_over_the_cells": 0.005, "by_cell_at_300_k_w_per_m_k": {"1": 0.158, "2": 0.172, "3": 0.179, "4": 0.148, "5": 0.163, "6": 0.153}, "thermal_diffusivity_at_300_k_mm2_per_s": 0.115, "by_temperature_w_per_m_k": {"100 K": 0.152, "150 K": 0.158, "200 K": 0.16, "250 K": 0.162, "300 K": 0.162, "400 K": 0.163, "500 K": 0.163, "600 K": 0.163}, "notes_on_the_results": {"cautions": ["In cell 1, some interpolated modes away from Γ are imaginary, and are left out."]}}, "minimum_thermal_conductivity": {"method": "Cahill and Pohl's formula, for comparison, with the speeds of sound from Voigt's averages of VASP's r²SCAN+rVV10 elastic constants. For those a learned potential proposed how the ions follow a strain.", "known_error": "It reads high. For about 35 chalcogenides, the value at 300 K was a median 1.3 times the measured one, and 1.1 to 2.1 for eight in ten. Such cells' Young's moduli average about 14% under the measured ones, so the speeds are probably a little low.", "longitudinal_and_transverse_speeds_km_per_s": [2.38, 1.22], "at_300_k_w_per_m_k": 0.28, "at_high_temperature_w_per_m_k": 0.29}, "thermodynamics": {"method": "Our harmonic sums over the same r²SCAN+rVV10 modes of our DFT code, at constant volume.", "known_error": "They weren't checked against measurements. They leave out anharmonicity, expansion, the glass transition and the configurational entropy.", "heat_capacity_j_per_g_k": {"100 K": 0.207, "150 K": 0.233, "200 K": 0.244, "250 K": 0.25, "300 K": 0.253, "400 K": 0.257, "500 K": 0.258, "600 K": 0.259}, "vibrational_entropy_at_300_k_j_per_k_and_mole_of_atoms": 47.2, "zero_point_energy_mev_per_atom": 20.3}, "vibrations": {"method": "Our sums over the same harmonic r²SCAN+rVV10 modes and Allen–Feldman diffusivities of our DFT code, with the cells pooled. A participation ratio is 1 where all atoms share a mode's energy equally.", "known_error": "They weren't checked against measurements. In four cells of various glasses, VASP's wavenumbers agreed within about 5 cm⁻¹ (root mean square). So small a cell describes the lowest band poorly, and overstates a localised mode's participation ratio.", "columns": ["per cent of the modes", "their mean diffusivity in mm²/s", "per cent of the conductivity at 300 K", "their mean participation ratio at Γ"], "by_wavenumber_per_cm": {"0 to 20": [3.2, 0.433, 12.3, 0.32], "20 to 40": [12.3, 0.24, 26.5, 0.44], "40 to 60": [14.3, 0.181, 23.2, 0.48], "60 to 80": [12.5, 0.142, 15.9, 0.45], "80 to 100": [10.7, 0.098, 9.3, 0.37], "100 to 120": [9.5, 0.07, 5.9, 0.3], "120 to 140": [8.3, 0.05, 3.7, 0.23], "140 to 160": [5.8, 0.029, 1.4, 0.13], "160 to 180": [4.8, 0.014, 0.6, 0.08], "180 to 200": [4.8, 0.013, 0.5, 0.08], "200 to 220": [4.5, 0.011, 0.4, 0.07], "220 to 240": [4.2, 0.006, 0.2, 0.05], "240 to 260": [3.3, 0.005, 0.1, 0.04], "260 to 280": [1.6, 0.003, 0.0, 0.03], "280 to 300": [0.2, 0.0, 0.0, 0.02], "300 to 320": [0.1, 0.0, 0.0, 0.02]}}, "run_times": ["r²SCAN+rVV10 relaxation, perturbation theory and Allen–Feldman sums in our DFT code, 6 runs (96 to 104 atoms): 3,332 to 4,220 s each on 16 vCPUs (AMD EPYC)."]}